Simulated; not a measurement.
{"formula": "Fr2RbTaPo4", "space_group": "I-42m", "property": "spin–orbit splittings at the band edges", "method": {"name": "r²SCAN with spin–orbit coupling", "program": "dft", "known_error": "In our tests on 11 semiconductors with no atom heavier than tellurium, r²SCAN's split-off energies were typically 5% under the measured ones (in Carrier and Wei, arXiv:cond-mat/0403409), while its gaps are usually too narrow, and its spin splittings have had only one test against measurement (Sakano et al., arXiv:1205.3005)."}, "notes": ["The bands, and so the gap, were made self-consistent with spin–orbit coupling, with no atom moved.", "Coordinates of k are in the reciprocal axes of the conventional cell.", "The remaining notes are on the crystal's structure and ground state.", "One compound that might be among its lowest competing phases, Ta₂₁Po₁₃ (structure by analogy, space group P6mm, with 136 atoms in its primitive cell), went uncalculated, so the energy above the hull may be too low.", "Nearly all the compounds of Fr and Po from which the hull is built are copies of like elements' compounds, so a missing competing phase is likelier than usual.", "Without spin–orbit coupling, the gap in r²SCAN+rVV10 of a compound of Pb, Bi or Po can be far wider than the real one, as it is in PbTe and Bi₂Te₃.", "With spin–orbit coupling a gap in r²SCAN+rVV10 is usually too narrow, so it needn't be nearer the real one than the gap without."], "structure": {"cell": {"a": 9.407, "c": 8.834}, "sites": [["Fr", "4c", 0, 0.5, 0], ["Rb", "2a", 0, 0, 0], ["Ta", "2b", 0, 0, 0.5], ["Po", "8i", 0.1665, 0.1665, 0.3232]], "relaxed_in": "r²SCAN+rVV10", "starting_structure": "a guess, made by putting other elements into another crystal's structure, with its cell estimated from like compounds, by learned potentials and a fit to DFT's volumes"}, "values": {"r²SCAN_gap_without_the_coupling_eV": 1.46, "r²SCAN_gap_with_the_coupling_eV": 1.02, "valence_top_at": "near k = (0.99, 0, 0)", "conduction_bottom_at": "near k = (0.99, 0, 0)", "valence_spin_splitting_meV": 1, "valence_spin_splitting_coefficient_α_eV_Å": 0.1, "conduction_spin_splitting_meV": 4, "conduction_spin_splitting_coefficient_α_eV_Å": 0.15}, "ground_state": {"method": "r²SCAN+rVV10", "program": "dft", "energy_above_hull_meV_per_atom": 27, "magnetic_order": "none"}, "notes_on_the_results": {"notes": ["Without the coupling, the valence edge at the zone-boundary point k = (1, 0, 0) has three levels within 107 meV. With it, the second pair of levels there lies 46 meV lower than the first, and the third 1.12 eV lower. The closest fit to one threefold level has a split-off energy of 1.09 eV. That doesn't count as a value, since without the coupling another level lies 939 meV lower, and the coupling here may be strong enough to mingle the two.", "Without the coupling, the conduction edge isn't a threefold level that lies clear of the other bands, so it gets no split-off energy.", "Spins at the valence edge: the band's two branches lie 1.3 meV apart. The edge lies 0.007 Å⁻¹ from the zone-boundary point k = (1, 0, 0), where time reversal makes them meet, and under 1 meV higher than the band there. Near that point they part by 2αk, with a linear coefficient α of 0.10 eV Å across [0 0 1] and next to nothing along it. The two branches carry next to no spin. What they have is about 7% of a full spin, and its share on one axis, 50%, doesn't count.", "Spins at the conduction edge: the band's two branches lie 4.2 meV apart. The edge lies 0.014 Å⁻¹ from the zone-boundary point k = (1, 0, 0), where time reversal makes them meet, and under 1 meV lower than the band there. Near that point they part by 2αk, with a linear coefficient α of 0.15 eV Å across [0 0 1] and next to nothing along it. The spins turn the opposite way to k as k goes round the point, in Dresselhaus's pattern. Their component along any one axis makes up at most 50% of their squared length, with each direction of k weighted by its splitting squared. Rashba's pattern makes up 0% of the spins' squared length, with the same weights."]}, "run_times": {"this_property": ["r²SCAN single point, 2 runs (8 atoms): 14 s (3×3×3 k-mesh) and 27 s (5×5×5 k-mesh) on 4 vCPUs (Intel Xeon).", "r²SCAN single point with band energies, 2 runs (8 atoms, 3×3×3 k-mesh): 25 s (bands at 3 k-points) and 68 s (bands at 38 k-points) on 4 vCPUs (Intel Xeon).", "r²SCAN+SOC single point with band energies (8 atoms, 3×3×3 k-mesh, with a search for the band edges over many further k-points): 4.3 min on 16 vCPUs (Intel Xeon).", "Together these used 77 vCPU-minutes."]}}